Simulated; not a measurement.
{"formula": "C8H5ClN4", "space_group": "P-1", "property": "refractive index and optical absorption", "method": {"name": "r²SCAN+rVV10 by independent particles, moved to HSE06's gap, without excitons, local fields, phonons or spin–orbit coupling", "program": "dft", "known_error": "In our tests on three crystals of molecules or rare-gas atoms the refractive index was 6 to 9% too high, partly because their relaxed cells are denser than the measured ones."}, "notes": ["Local fields, which are strong in a molecule or a molecular ion, would lower the index most along its bonds, and can halve the birefringence.", "The onsets rest on HSE06's gap, which is too narrow in such crystals, and leave out excitons, which lower a real edge and so take back much of that error, or reverse it. In our two tests, that gap lay 0.3 and 0.4 eV above the measured edge of absorption.", "The remaining notes are on the crystal's structure and ground state.", "In a crystal of molecules, the gap in r²SCAN+rVV10 was typically 35 to 45% narrower than by G₀W₀ in our tests."], "structure": {"cell": {"a": 3.658, "b": 9.909, "c": 11.19, "alpha": 103.35, "beta": 92.91, "gamma": 97.14}, "sites": [["C", "2i", 0.0322, 0.3094, 0.2514], ["C", "2i", 0.0396, 0.2598, 0.5614], ["C", "2i", 0.0445, 0.7639, 0.5725], ["C", "2i", 0.0997, 0.8368, 0.3735], ["C", "2i", 0.1815, 0.8124, 0.8163], ["C", "2i", 0.1972, 0.2997, 0.8018], ["C", "2i", 0.2638, 0.3795, 0.6306], ["C", "2i", 0.3259, 0.9067, 0.7508], ["H", "2i", 0.1525, 0.39, 0.208], ["H", "2i", 0.2336, 0.832, 0.9153], ["H", "2i", 0.2795, 0.9324, 0.4191], ["H", "2i", 0.3837, 0.4606, 0.5879], ["H", "2i", 0.502, 1.0037, 0.7957], ["N", "2i", 0.0239, 0.8168, 0.2524], ["N", "2i", 0.1034, 0.3346, 0.3732], ["N", "2i", 0.2604, 0.8831, 0.629], ["N", "2i", 0.3458, 0.4001, 0.7517], ["Cl", "2i", 0.3123, 0.322, 0.9576]], "relaxed_in": "r²SCAN+rVV10", "starting_structure": "a measured one from the Crystallography Open Database"}, "values": {"refractive_index_at_long_wavelengths": 1.84, "electronic_permittivity": 3.38, "refractive_index_at_589_nm": 1.9, "refractive_index_at_589_nm_by_polarisation": {"at 29° from a": 1.53, "at 35° from b": 1.92, "at 15° from c": 2.19}, "birefringence_at_long_wavelengths": 0.573, "birefringence_at_589_nm": 0.656, "abbe_number": 18, "onset_of_direct_absorption_at_1_per_μm_eV": 4.1, "onset_above_band_gap_eV": 0.21, "onset_of_direct_absorption_at_10_per_μm_eV": 4.2, "direct_absorption_at_589_nm_per_μm": 0, "efficiency_of_an_ideal_solar_cell_0.5_μm_thick_by_direct_absorption_percent": 0.0}, "ground_state": {"method": "r²SCAN+rVV10", "program": "dft", "energy_above_hull_meV_per_atom": 319, "magnetic_order": "none"}, "notes_on_the_results": {"notes": ["Every transition is moved up by 0.95 eV, which makes the least direct gap 3.90 eV, as in HSE06. That is also its band gap, to within 0.02 eV.", "The transition across r²SCAN+rVV10's least direct gap, at Γ, is forbidden or nearly so: its Kane energy 2|p|²/m is under 0.01 eV. The first transition at that point whose mean Kane energy is 1 eV or more lies 0.31 eV higher.", "Some polarisation reaches 1 per μm at 4.03 eV, and at 4.30 eV all of them do, a spread of 0.27 eV. The first polarisation lies at 33° from b and the last at 21° from a, 82° apart.", "Up to 11 eV, the mean ε₂, smoothed by 0.1 eV, has 5 peaks, of which the lowest in energy and the most prominent are 3.4 at 4.5 eV, 4.3 at 5.1 eV, 3.7 at 6.8 eV and 1.5 at 8.1 eV.", "The remaining notes are on the crystal's structure and ground state.", "Its volume ends 6% smaller than in the measured structure from which it began. The calculation leaves out thermal and zero-point expansion."]}, "run_times": {"this_property": ["HSE06 single point with band energies (36 atoms, 24 k-points, bands at 6 k-points): 42 s on 16 vCPUs (Intel Xeon).", "r²SCAN+rVV10 single point with independent-particle optics (36 atoms, 56 k-points, 28-point k-mesh for the optics, 156 bands, k·p interpolation between the k-points): 52 s on 16 vCPUs (Intel Xeon).", "r²SCAN+rVV10 single point with independent-particle optics (36 atoms, 56 k-points, 1 k-point for the optics, 52 empty bands): 26 s on 16 vCPUs (Intel Xeon).", "Together these used 32 vCPU-minutes."]}}